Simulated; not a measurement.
{"formula": "AgGaI2Br2", "space_group": "P1", "property": "refractive index and optical absorption", "method": {"name": "r²SCAN+rVV10 by independent particles, moved to HSE06's gap, without excitons, local fields, phonons or spin–orbit coupling", "program": "dft", "known_error": "In our tests on 54 crystals with direct gaps over 1.2 eV, it missed the refractive index measured below the gap by 3% on average, while Abbe numbers were about a quarter too high, and absorption near the edge was often only half the measured."}, "notes": ["If p, d or f levels of I form a band edge, spin–orbit coupling mixes them, which can shrink the spread between polarisations.", "The onsets share the error of HSE06's gap. In our tests on 80 compounds of Cu or Ag, HSE06 missed the measured gap by 0.35 eV on average, and was usually too narrow.", "The remaining notes are on the crystal's structure and ground state.", "r²SCAN+rVV10 puts Cu's and Ag's filled d levels too high, so such a compound's gap is typically 1 to 2 eV too narrow, and can close.", "With spin–orbit coupling a gap in r²SCAN+rVV10 is usually too narrow, so it needn't be nearer the real one than the gap without."], "caution": "Some of these results are doubtful; see the notes after them.", "structure": {"cell": {"a": 6.098, "b": 6.067, "c": 7.001, "alpha": 113.86, "beta": 115.18, "gamma": 90.33}, "sites": [["Ag", "1a", 0, 0, 0], ["Ga", "1a", 0.7652, 0.2472, 0.4992], ["I", "1a", 0.4203, 0.8578, 0.2514], ["I", "1a", 0.6145, 0.5844, 0.7451], ["Br", "1a", 0.1245, 0.1552, 0.7387], ["Br", "1a", 0.8608, 0.379, 0.2642]], "relaxed_in": "r²SCAN+rVV10", "starting_structure": "a calculated one from the Open Quantum Materials Database"}, "values": {"refractive_index_at_long_wavelengths": 2.01, "electronic_permittivity": 4.04, "refractive_index_at_589_nm": 2.08, "refractive_index_at_589_nm_by_polarisation": {"at 34° from c": 2.04, "at 5° from a": 2.08, "at 48° from b": 2.13}, "birefringence_at_long_wavelengths": 0.076, "birefringence_at_589_nm": 0.093, "abbe_number": 19, "onset_of_direct_absorption_at_1_per_μm_eV": 3.66, "onset_above_band_gap_eV": 0.07, "onset_of_direct_absorption_at_10_per_μm_eV": 4.04, "direct_absorption_at_589_nm_per_μm": 0, "efficiency_of_an_ideal_solar_cell_0.5_μm_thick_by_direct_absorption_percent": 0.7}, "ground_state": {"method": "r²SCAN+rVV10", "program": "dft", "energy_above_hull_meV_per_atom": 4, "magnetic_order": "none"}, "notes_on_the_results": {"notes": ["Every transition is moved up by 0.71 eV, which makes the least direct gap 3.59 eV, as in HSE06. That is also its band gap.", "The transition across r²SCAN+rVV10's least direct gap, at Γ, is allowed: its Kane energy 2|p|²/m is 1.80 eV, as a mean over polarisations. Another strong transition lies only 0.14 eV higher, and isn't counted.", "Some polarisation reaches 1 per μm at 3.60 eV, and at 3.76 eV all of them do, a spread of 0.16 eV. The first polarisation lies at 21° from c and the last at 39° from a, 87° apart.", "Up to 11 eV, the mean ε₂, smoothed by 0.1 eV, has peaks of 2.3 at 4.3 eV, 4.1 at 5.6 eV, 5.8 at 7.8 eV and 5.9 at 8.5 eV.", "Spin–orbit coupling, which is left out, narrows the least direct gap by 0.22 eV, and may move the onsets by as much."]}, "run_times": {"this_property": ["HSE06 single point with band energies (6 atoms, 48 k-points, bands at 5 k-points): 19 s on 16 vCPUs (AMD EPYC).", "r²SCAN+rVV10 single point with independent-particle optics (6 atoms, 100 k-points, 77 bands, k·p interpolation between the k-points): 68 s on 4 vCPUs (AMD EPYC).", "r²SCAN+rVV10 single point with independent-particle optics (6 atoms, 100 k-points, 1 k-point for the optics, 15 empty bands): 47 s on 4 vCPUs (AMD EPYC).", "Together these used 13 vCPU-minutes."]}}